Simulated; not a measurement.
{"material": "amorphous Ti₃₀Si₂₆Ta₂₅Nb₁₉ oxide", "family": "optical oxide films and glasses", "design": {"base": "Ti", "second": "Ta", "second_percent": 25, "third": "Si", "third_percent": 26, "fourth": "Nb", "fourth_percent": 19}, "nominal_atomic_percent": {"Nb": 5.9, "O": 68.94, "Si": 8.07, "Ta": 7.76, "Ti": 9.32}, "method": "One cell of this glass, which learned potentials quenched from the melt and DFT then relaxed. One cell's values scatter about the glass's. Springs kept the hot anions from pairing. So fast a quench leaves more disorder than a real glass has, and the composition may really crystallise or unmix. VASP then calculated the cells in r²SCAN+rVV10 at one k-point, without spin. A cell counts as relaxed if no force is over 0.15 eV/Å. A learned potential proposes how the ions follow a strain or a field, and directions in which it slides are pinned. That can leave one cell's modulus a fifth too high. The moduli are Voigt's averages, an upper bound. Neighbours are counted within 1.32 times the cation's usual distance to its three nearest anions, and their means are over the cations. The mean bond length averages each kind of bond's median. The formation energy is from the elements' crystals and molecules, whose runs had their own cutoff and k-meshes, with no correction. The electrons' responses are plain r²SCAN's. The spectrum is of independent electrons on a finer mesh, with the empty bands raised by HSE06's shift. Tauc's line is fitted where α is 30,000 to 200,000 per cm, and no gap is given where it ends well below the cells' lowest transitions. The index is at 633 nm, from ε∞ in a finite field, with that spectrum's dispersion.", "check_against_measurements": {"summary": "Against measurements on dense films and bulk glasses of oxides and oxynitrides, this method's mean error, and its root-mean-square error in a change, were: density 1% low and 5% (45 cases); Young's modulus 18% low and 21% (29 cases); index 1% high and 3% (34 cases); dielectric constant κ 3% low and 37% (76 cases); Tauc gap 13% low and 23% (31 cases, and 1 with no value). Over amorphous materials of all sorts, they were 1% high and 2% for 50 bond lengths, and 1% high and 13% for 53 coordination numbers. No formation energy or thermal conductivity was compared.", "properties": {"density": {"bar": "met", "least_change_taken_as_resolved": "12%"}, "Young's modulus": {"bar": "missed, with an error in a change of 21% (23% among films), against a bar of 11% and 64% for predicting no change", "least_change_taken_as_resolved": "26%"}, "refractive index": {"bar": "missed, with an error in a change of 4.1% among films, against a bar of 3.5% and 19% for predicting no change", "least_change_taken_as_resolved": "7%"}, "dielectric constant κ": {"bar": "missed, with an error in a change of 37% (45% among films), against a bar of 15% and 90% for predicting no change", "least_change_taken_as_resolved": "57%"}, "Tauc gap": {"bar": "missed, with an error in a change of 23%, against a bar of 9% and 39% for predicting no change", "least_change_taken_as_resolved": "26%"}, "mean bond length": {"bar": "missed, with an error in a change of 2.7% among films, against a bar of 2% and 22% for predicting no change", "least_change_taken_as_resolved": "4%"}, "mean coordination number": {"bar": "missed, with an error in a change of 13% (15% among films), against a bar of 10% and 69% for predicting no change", "least_change_taken_as_resolved": "17%"}}}, "atoms_in_the_cell": {"Nb": 6, "O": 71, "Si": 9, "Ta": 8, "Ti": 9}, "density_g_per_cm3": 4.575, "youngs_modulus_gpa": 85.598, "mean_coordination": 5.125, "mean_bond_length_angstrom": 1.863, "formation_energy_ev_per_atom": -3.028, "bulk_modulus_gpa": 59.624, "shear_modulus_gpa": 33.948, "failures": [], "structure_from_the_learned_potential": {"cubic_cell_side_angstrom": 11.139, "positions_angstrom": {"Nb": [[0.342, 5.511, 2.64], [3.764, 5.998, 5.644], [10.661, 5.802, 10.401], [8.835, 3.431, 1.156], [11.075, 2.034, 3.316], [10.158, 10.017, 3.013]], "O": [[9.244, 4.717, 10.863], [10.789, 3.451, 1.436], [7.124, 9.142, 11.097], [9.517, 7.158, 6.394], [3.521, 9.357, 2.66], [4.478, 2.381, 2.146], [9.043, 2.907, 3.13], [4.251, 4.912, 3.774], [10.245, 7.929, 10.207], [9.496, 10.447, 10.669], [6.809, 0.334, 9.899], [1.693, 2.391, 2.256], [11.041, 10.684, 6.032], [2.382, 3.103, 7.202], [5.989, 0.227, 1.423], [1.01, 9.322, 3.42], [0.578, 1.904, 5.006], [4.465, 9.082, 5.968], [5.214, 4.799, 10.703], [2.091, 5.237, 5.501], [8.294, 10.574, 2.194], [9.602, 8.744, 4.176], [5.228, 2.065, 10.88], [10.288, 6.186, 8.511], [3.321, 0.32, 0.837], [7.164, 4.307, 1.196], [9.256, 1.39, 7.417], [1.027, 9.855, 10.92], [3.776, 6.972, 7.258], [0.318, 6.385, 0.884], [4.943, 10.961, 4.355], [4.513, 3.185, 8.776], [8.48, 4.075, 7.69], [4.596, 1.725, 6.751], [1.34, 8.477, 5.964], [6.149, 9.043, 3.289], [9.632, 5.651, 2.662], [8.461, 1.797, 0.5], [6.807, 1.677, 3.47], [7.91, 7.944, 8.835], [0.427, 3.991, 3.871], [3.696, 0.685, 9.339], [2.77, 9.47, 8.494], [4.579, 4.469, 6.48], [3.061, 3.427, 11.081], [7.044, 6.575, 10.813], [9.784, 0.545, 4.098], [0.092, 9.027, 8.191], [1.128, 1.598, 10.723], [6.822, 2.11, 7.966], [2.949, 7.498, 4.278], [5.486, 10.43, 7.873], [5.369, 8.12, 9.317], [8.881, 9.723, 7.19], [11.092, 4.066, 6.826], [6.852, 4.241, 4.021], [7.612, 6.851, 3.818], [2.624, 0.453, 3.641], [2.612, 11.055, 6.227], [0.284, 0.344, 2.277], [2.122, 4.819, 2.018], [10.337, 8.982, 1.444], [5.275, 6.963, 4.786], [3.044, 2.723, 4.686], [0.397, 6.874, 3.981], [7.637, 10.748, 5.08], [9.233, 5.1, 5.166], [5.594, 6.22, 1.842], [8.056, 2.447, 5.595], [0.751, 4.451, 10.251], [1.019, 0.303, 8.404]], "Si": [[4.471, 3.436, 10.37], [10.625, 9.29, 11.02], [6.826, 7.962, 10.014], [8.144, 2.581, 7.225], [7.666, 2.873, 4.093], [4.707, 1.166, 1.048], [6.253, 5.513, 0.565], [1.44, 8.094, 4.423], [3.982, 3.168, 7.222]], "Ta": [[7.776, 10.892, 0.241], [1.965, 0.114, 9.894], [4.328, 8.77, 7.812], [9.634, 8.123, 8.042], [9.262, 0.029, 6.093], [6.688, 10.874, 3.493], [3.229, 3.514, 2.979], [5.468, 0.93, 8.646]], "Ti": [[3.603, 0.851, 5.201], [4.556, 8.826, 4.128], [9.257, 6.728, 4.329], [6.085, 5.824, 3.552], [1.231, 9.983, 7.047], [1.341, 3.154, 0.427], [1.285, 3.543, 5.788], [9.701, 5.181, 6.9], [2.252, 10.574, 2.333]]}}, "structure_relaxed_by_dft": {"cubic_cell_side_angstrom": 11.155, "positions_angstrom": {"Nb": [[0.34, 5.506, 2.631], [3.757, 6.005, 5.655], [10.688, 5.8, 10.399], [8.854, 3.445, 1.172], [11.094, 2.027, 3.315], [10.184, 10.032, 3.027]], "O": [[9.273, 4.717, 10.887], [10.811, 3.448, 1.453], [7.13, 9.175, 11.113], [9.526, 7.161, 6.397], [3.538, 9.392, 2.674], [4.492, 2.382, 2.16], [9.059, 2.917, 3.144], [4.253, 4.909, 3.795], [10.257, 7.941, 10.217], [9.508, 10.468, 10.687], [6.823, 0.358, 9.916], [1.707, 2.389, 2.254], [11.052, 10.711, 6.028], [2.378, 3.12, 7.21], [6.009, 0.233, 1.433], [1.018, 9.349, 3.437], [0.588, 1.893, 5.003], [4.489, 9.096, 5.974], [5.237, 4.792, 10.733], [2.08, 5.242, 5.503], [8.313, 10.591, 2.198], [9.624, 8.751, 4.181], [5.229, 2.064, 10.893], [10.326, 6.2, 8.513], [3.337, 0.324, 0.846], [7.195, 4.34, 1.219], [9.277, 1.387, 7.463], [1.017, 9.867, 10.908], [3.749, 6.994, 7.258], [0.298, 6.38, 0.88], [4.96, 10.992, 4.356], [4.51, 3.186, 8.794], [8.494, 4.08, 7.696], [4.581, 1.73, 6.755], [1.309, 8.48, 5.976], [6.163, 9.048, 3.3], [9.642, 5.651, 2.656], [8.465, 1.801, 0.527], [6.822, 1.679, 3.486], [7.932, 7.958, 8.862], [0.432, 3.987, 3.873], [3.692, 0.695, 9.35], [2.772, 9.498, 8.501], [4.582, 4.48, 6.493], [3.067, 3.434, 11.111], [7.041, 6.601, 10.846], [9.804, 0.55, 4.087], [0.087, 9.062, 8.2], [1.124, 1.586, 10.738], [6.818, 2.112, 7.945], [2.95, 7.519, 4.299], [5.477, 10.452, 7.896], [5.382, 8.134, 9.321], [8.902, 9.742, 7.193], [11.09, 4.058, 6.822], [6.863, 4.24, 4.076], [7.62, 6.844, 3.828], [2.639, 0.471, 3.635], [2.617, 11.045, 6.21], [0.291, 0.342, 2.274], [2.122, 4.834, 2.03], [10.371, 9.006, 1.451], [5.283, 6.958, 4.802], [3.038, 2.724, 4.692], [0.401, 6.879, 3.975], [7.666, 10.755, 5.067], [9.257, 5.101, 5.164], [5.586, 6.222, 1.86], [8.116, 2.423, 5.606], [0.742, 4.429, 10.261], [1.02, 0.33, 8.388]], "Si": [[4.475, 3.441, 10.39], [10.632, 9.303, 11.033], [6.837, 7.988, 10.037], [8.167, 2.576, 7.242], [7.685, 2.873, 4.113], [4.72, 1.173, 1.059], [6.262, 5.528, 0.579], [1.432, 8.102, 4.431], [3.982, 3.177, 7.234]], "Ta": [[7.793, 10.927, 0.252], [1.961, 0.103, 9.88], [4.334, 8.784, 7.823], [9.647, 8.137, 8.05], [9.268, 0.046, 6.105], [6.705, 10.892, 3.484], [3.228, 3.516, 2.984], [5.476, 0.942, 8.67]], "Ti": [[3.613, 0.855, 5.205], [4.57, 8.84, 4.134], [9.271, 6.738, 4.333], [6.088, 5.819, 3.573], [1.225, 10.002, 7.042], [1.336, 3.143, 0.414], [1.28, 3.547, 5.787], [9.712, 5.189, 6.907], [2.269, 10.603, 2.332]]}}, "run_times": ["melt and quench on the learned potential PET-MAD-S 1.6 (with VASP's single points, to correct its pressure), 6 runs (100 to 103 atoms): 4,475 to 7,613 s each on 4 vCPUs (AMD EPYC, Intel Xeon).", "r²SCAN+rVV10 relaxation in VASP, 6 runs (100 to 103 atoms): 353 to 2,531 s each on 16 vCPUs (AMD EPYC, Intel Xeon).", "r²SCAN response to a field in VASP, 4 runs (100 to 103 atoms): 2,067 to 3,772 s each on 16 vCPUs (AMD EPYC).", "r²SCAN+rVV10 force constants in VASP, 4 runs (100 to 103 atoms): 532 to 883 s each on 16 vCPUs (AMD EPYC).", "r²SCAN+rVV10 elastic constants in VASP, 6 runs (100 to 103 atoms): 902 to 4,324 s each on 16 vCPUs (AMD EPYC, Intel Xeon).", "HSE06 levels in VASP, 4 runs (100 to 103 atoms): 202 to 349 s each on 16 vCPUs (AMD EPYC, Intel Xeon).", "r²SCAN optical spectrum in VASP, 4 runs (100 to 103 atoms): 577 to 1,086 s each on 16 vCPUs (AMD EPYC).", "r²SCAN response to a field in VASP (again, by damped steps, as the Born charges had missed their sum rule) (100 atoms): 3,472 s on 16 vCPUs (Intel Xeon)."]}